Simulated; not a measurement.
{"formula": "MgFeTi(PO4)3", "space_group": "R3c", "property": "band gap and magnetic moments under pressure", "method": {"name": "r²SCAN+U (U = 2.5 eV on Fe and 1.4 eV on Ti), from cells of slightly less and more volume with the shape and atoms relaxed, at 0 K", "program": "dft", "known_error": "In our tests of r²SCAN on nine mostly stiff crystals without moments, the gap's dE/d ln V was on average 1.0 eV from the measured one and its dE/dP 7 meV per GPa, though a soft crystal's error per GPa can be many times that, and those tests say nothing of a magnet's slopes."}, "notes": ["The remaining notes are on the crystal's structure and ground state.", "In our tests on oxides, the gap in r²SCAN with a U missed measured ones by 0.5 eV on average, and was about as often too wide as too narrow.", "r²SCAN+U can choose the wrong magnetic order, or give one to a crystal that really has none."], "structure": {"cell": {"a": 8.553, "c": 20.486}, "sites": [["Mg", "6a", 0, 0, 0.0004], ["Fe", "6a", 0, 0, 0.1425], ["Ti", "6a", 0, 0, 0.3541], ["P", "18b", 0.0383, 0.3702, 0.4139], ["O", "18b", 0.0032, 0.1913, 0.8085], ["O", "18b", 0.0175, 0.1809, 0.4237], ["O", "18b", 0.1447, 0.463, 0.3535], ["O", "18b", 0.166, 0.4824, 0.7397]], "relaxed_in": "r²SCAN+U (U = 2.5 eV on Fe and 1.4 eV on Ti)", "starting_structure": "a calculated one from the Materials Project"}, "values": {"gap_slope_with_pressure_meV_per_GPa": 27.5, "gap_slope_with_log_volume_eV": -3.74, "least_direct_gap_slope_with_log_volume_eV": -3.74, "log_moment_slope_with_log_volume": 0.02, "hydrostatic_bulk_modulus_GPa": 136}, "ground_state": {"method": "r²SCAN+U", "program": "dft", "energy_above_hull_meV_per_atom": 3, "band_gap_eV": 2.97, "magnetic_order": "antiferromagnetic"}, "notes_on_the_results": {"notes": ["With 2% less and more volume (steps of 0.02 in ln V), and the shape and atoms relaxed, in the same magnetic order, the pressure changes by +2.85 and −2.59 GPa, which is a bulk modulus of 136 GPa. Each 1% of volume changes a by 0.27% and c by 0.46%.", "The r²SCAN+U gap changes by +74 meV when squeezed and by −76 meV when stretched, so dE/d ln V is −3.74 eV and dE/dP is 27.5 meV per GPa.", "The gap stays direct, so the least direct gap has nearly the same slope.", "The integral of the spin density's size, which is 0.28 μB per atom, changes by −0.03% when squeezed and by +0.03% when stretched, so d ln m/d ln V is 0.02."]}, "run_times": {"this_property": ["r²SCAN+U relaxation in a fixed cell, 5 runs (36 atoms, 108 k-points, spin-polarised): from 48 s (2 steps) to 2.1 min (6 steps) on 16 vCPUs (AMD EPYC), summing to 7.5 min.", "r²SCAN+U single point with band energies, 3 runs (36 atoms, 108 k-points, bands at 30 k-points, spin-polarised): 45 to 51 s each on 16 vCPUs (AMD EPYC), summing to 2.4 min.", "Together these used 2.7 vCPU-hours."]}}